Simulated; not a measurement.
{"formula": "Ta8W2Ru", "space_group": "C2/m", "property": "relaxed structure and formation energy", "method": {"name": "r²SCAN", "program": "dft", "known_error": "On alloys and other crystals with few anions or none in our tests, it missed measured formation enthalpies by 0.05 eV per atom and volumes by 1.5% on average. Its competing phases and elements may have used any of our builds. Put on one zero, their energies agreed within 0.13 meV per atom in nine of ten, but about one magnetic run in fifty ended in another state."}, "notes": ["A learned potential took the relaxation's first steps, and DFT finished it. No distortion of lower symmetry was looked for, except any that an order of spins or orbitals brings, so the crystal may be unstable against one.", "The values with spin–orbit coupling rest on a further run, with no atom moved. All the others leave it out.", "The hull is built from a list of measured and predicted phases of these elements, in the same method. Most of those were relaxed by a learned potential and then loosely by DFT, which in a few left the potential's cell as it was.", "In our tests the cohesive energies of 22 transition metals missed by 0.4 eV per atom on average, and a compound carries its elements' errors in proportion.", "The states at the Fermi level are averaged over about 0.1 eV.", "A label such as Ta1 counts that element's sites, in the structure's order.", "The formation energy is relative to bcc Ta, bcc W and hcp Ru.", "Our list of phases has no other structure of this formula, so none was compared."], "values": {"formation_energy_eV_per_atom": -0.165, "energy_above_hull_meV_per_atom": 2, "cohesive_energy_eV_per_atom": 7.97, "band_gap_eV": 0.0, "states_at_fermi_level_per_eV_per_atom": 0.76, "unenhanced_sommerfeld_coefficient_mJ_per_K2_per_mol_of_atoms": 1.8, "density_g_per_cm3": 16.92, "volume_Å3_per_atom": 17.1, "magnetic_order": "none", "formation_energy_with_spin_orbit_eV_per_atom": -0.166, "band_gap_with_spin_orbit_eV": 0.0, "states_at_fermi_level_with_spin_orbit_per_eV_per_atom": 0.77, "dimensions_of_bonding": 3, "is_polar": false, "nearest_neighbours_Å": {"Ta–W": 2.73, "Ta–Ru": 2.76}, "neighbours": {"Ta1": "3 W at 2.78 Å, 1 Ru at 2.78 Å and 10 Ta at 2.85 to 3.26 Å", "Ta2": "3 W (1 at 2.76 and 2 at 3.30 Å), 1 Ru at 2.76 Å and 10 Ta at 2.79 to 3.26 Å", "Ta3": "3 W (1 at 2.78 and 2 at 2.82 Å), 2 Ru at 2.81 Å and 9 Ta at 2.85 to 3.24 Å", "Ta4": "2 W at 2.73 and 3.25 Å, 10 Ta at 2.77 to 3.25 Å and 2 Ru at 3.29 Å", "W": "11 Ta (8 at 2.73 to 2.82 and 3 at 3.25 to 3.30 Å), 1 Ru at 3.25 Å and 2 W at 3.27 Å", "Ru": "12 Ta (8 at 2.76 to 2.81 and 4 at 3.29 Å) and 2 W at 3.25 Å"}, "lowest_mixture_of_other_formulas": [{"formula": "Ta2W", "space_group": "I4/mmm", "share_of_atoms": 0.455, "formation_energy_eV_per_atom": -0.079, "structure_is_from": "Alexandria"}, {"formula": "Ta5Ru", "space_group": "C2/m", "share_of_atoms": 0.364, "formation_energy_eV_per_atom": -0.229, "structure_is_from": "Alexandria"}, {"formula": "Ta4WRu", "space_group": "P4/mmm", "share_of_atoms": 0.182, "formation_energy_eV_per_atom": -0.258, "structure_is_from": "Alexandria"}], "energy_above_that_mixture_meV_per_atom": 2}, "structure": {"cell": {"a": 13.386, "b": 4.599, "c": 7.082, "beta": 120.36}, "sites": [["Ta", "4i", 0.0942, 0, 0.4512], ["Ta", "4i", 0.1804, 0, 0.9172], ["Ta", "4i", 0.3641, 0, 0.8147], ["Ta", "4i", 0.4503, 0, 0.2747], ["W", "4i", 0.2747, 0, 0.3649], ["Ru", "2a", 0, 0, 0]], "relaxed_in": "r²SCAN", "before_relaxation": {"source": "a guess, made by putting other elements into another crystal's structure, and relaxing or resizing it with learned potentials", "space_group": "C2/m", "cell": {"a": 13.391, "b": 4.59, "c": 7.106, "beta": 120.47}, "sites": [["Ta", "4i", 0.0929, 0, 0.4516], ["Ta", "4i", 0.1815, 0, 0.9143], ["Ta", "4i", 0.3645, 0, 0.8157], ["Ta", "4i", 0.4502, 0, 0.2761], ["W", "4i", 0.2748, 0, 0.368], ["Ru", "2a", 0, 0, 0]]}}, "notes_on_the_results": {"notes": ["The relaxed crystal is itself among the listed phases, one built by analogy with a form of TiTa₈W₂.", "No lower state came from starting with parallel or opposed spins."]}, "run_times": {"relaxation_and_ground_state": ["The learned potential PET-MAD, first guess at the structure, which DFT may not use (11 atoms): 15 s on 4 vCPUs (AMD EPYC).", "r²SCAN single point, 4 runs (11 atoms): from 15 s (48 k-points, spin-polarised) to 18 s (240 k-points, light settings) on 4 vCPUs (AMD EPYC), summing to 63 s.", "r²SCAN single point, 18 runs: from 7 s (11 atoms, 200 k-points, spin-polarised, light settings) to 23 s (22 atoms, 120 k-points, spin-polarised, light settings) on 16 vCPUs (AMD EPYC), summing to 3.6 min.", "r²SCAN relaxation, 2 runs (11 atoms): 17 s (192 k-points, 6 steps) and 23 s (525 k-points, 5 steps) on 16 vCPUs (AMD EPYC).", "r²SCAN single point with band energies (11 atoms, 240 k-points, bands at 296 k-points): 18 s on 16 vCPUs (AMD EPYC).", "r²SCAN single point with density of states (11 atoms, 108 k-points, 864-point k-mesh for the density of states): 12 s on 16 vCPUs (AMD EPYC).", "r²SCAN+SOC single point with density of states (11 atoms, 108 k-points, 864-point k-mesh for the density of states): 55 s on 16 vCPUs (AMD EPYC).", "Together these used 97 vCPU-minutes."]}}